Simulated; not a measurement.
{"property": "adsorption energy", "adsorbate": "MoF6", "adsorbate_name": "molybdenum hexafluoride", "adsorbate_formula": "F6Mo", "surface": "bare NiSi(010), in the setting Pnma, whose b is the shortest axis", "series": ["Adsorption of compounds of Mo on bare NiSi(010), in the setting Pnma, whose b is the shortest axis, changing the ligands", "Adsorption of the compounds MF6 on bare NiSi(010), in the setting Pnma, whose b is the shortest axis, changing the central atom M", "Adsorption of MoF6 on bare silicides and aluminides, changing the compound"], "definition": "The energy of the slab with one adsorbate, less those of the relaxed clean slab and the free adsorbate, so that a negative one means binding. It has no zero-point, thermal or spin–orbit term.", "method": "Plane-wave PAW DFT, with a dipole correction and Gaussian smearing of 0.2 eV, extrapolated to none. r²SCAN+rVV10 relaxed the slabs at a cutoff of 570 eV with a shifted 2×2 mesh, and their energies are single points with a shifted 3×3 mesh. rev-vdW-DF2 and vdW-DF2 each relaxed the lowest structure and its references again, with no search of its own (so a looser form may be lower in it) and with the slab scaled to its own lattice, at 510 eV (570 for vdW-DF2). The free adsorbate is in a box, at Γ with 0.01 eV of smearing. The DFT code's cutoffs are the middle of a smooth edge, and its single points have its search for lower electronic states. Its runs with the adsorbate are spin-polarised, with a free moment.", "slab": "The slab was cut from the bulk crystal, with 5 atomic layers. The lowest 2 are held at the bulk's places. Its cell has 40 Ni and 40 Si, and one adsorbate on one side, which is 0.89 per nm².", "search": "The learned potential PET-MAD with D3 and another learned potential proposed poses from 240 starts and 48 further moves. DFT took a few steps in 13 trials, and went on to relax 5. The search was for the whole molecule, and didn't look for its reactions, whose products may lie much lower. Starts were put in contact, so a barrier may lie between the gas and a structure here.", "known_errors": "This sort of face wasn't checked against measurements. On others r²SCAN+rVV10 mostly bound small adsorbates too strongly, with mean errors of 23% for atoms, radicals and CO on bare metals, 31% for other molecules there and 41% on bare conducting compounds. Against the RPA on its own structures, on Cu, Ru, Mo and TiN, r²SCAN+rVV10 bound molecules more strongly by 0.42 eV on average (44%, in 38 cases), and atoms and radicals by 0.45 eV (12%, in 17). rev-vdW-DF2 did so by 21% and 13%. In 70 random cases, two searches that were at least as thorough as this one differed by over 0.05 eV in five (by up to 1.2 eV, or about 50%), and in a sixth only one of them found a minimum with the molecule whole. So a lower structure is missed in a few per cent or more. In 25 cases, 1.3 to 2 times the area moved the energy by 0.02 eV on average (1%), and 0.19 at most. On ten metallic faces two more held layers moved CO's and O's energies by 0.06 eV on average (2%), and by 0.13 at most.", "notes": ["This five-layer slab takes a (1×2) distortion of up to 0.5 Å, which is calculated and not a measured one, and an adsorbate can change it.", "The energies here count from a higher, metastable form."], "doubts": ["Some of these results are doubtful; see the notes after them."], "adsorption_energy_eV": {"r²SCAN+rVV10": -3.55, "rev-vdW-DF2": -2.61, "vdW-DF2": -2.72}, "lower_product_from_another_start": {"about": "So in r²SCAN+rVV10 the whole adsorbate is at best metastable. The barrier to this wasn't calculated and may be high, and other products may lie lower.", "spin": "Unlike the main structure, this one was calculated without spin, and wasn't tested for a magnetic state.", "binding": "It is split into F4Mo (bonded to the surface's Ni and Si) and 2 × F (bonded to the surface's Si). Within the adsorbate 2 Mo–F bonds opened.", "energy_from_the_same_zero_eV": {"r²SCAN+rVV10": -3.68, "rev-vdW-DF2": null, "vdW-DF2": null}, "why_null": {"rev-vdW-DF2": "It didn't keep this form in that functional. It is split into F5Mo (bonded to the surface's Ni and Si) and F (bonded to the surface's Si). Within the adsorbate 1 Mo–F bond opened.", "vdW-DF2": "It didn't keep this form in that functional. It is split into F3Mo (bonded to the surface's Ni and Si) and 3 × F (bonded to the surface's Si). Within the adsorbate 3 Mo–F bonds opened."}}, "in_r²SCAN+rVV10": {"geometry": {"about": "A bond here is a distance within 0.4 Å of the sum of two covalent radii, or 0.3 Å with H.", "binding": "2 of its F are each bonded to 1 Si of the surface; 1 of its F is bonded to 1 Ni of the surface.", "bonds_to_the_surface": {"adsorbate F (which had bonds to 1 Mo) to surface Si": {"ang": [1.67, 1.68], "bond_index_ICOBI": [0.51, 0.5]}, "adsorbate F (which had bonds to 1 Mo) to surface Ni": {"ang": [2.13], "bond_index_ICOBI": [0.1]}}, "height_of_its_lowest_F_over_the_outermost_Ni_and_Si_ang": 1.54, "its_most_changed_bonds_free_and_adsorbed_ang": {"Mo–F": [[1.829, 2.244], [1.829, 2.234], [1.829, 1.946], [1.829, 1.863]]}, "largest_move_in_the_slab_but_for_H_ang": {"Si": 0.15}, "shortest_distance_to_its_periodic_images_ang": 7.47}, "parts_of_the_energy_eV": {"straining_the_slab": 0.16, "straining_the_adsorbate": 3.37, "joining_the_two_in_those_shapes": -7.08}, "rVV10's_term_within_the_whole_eV": -0.33, "bader_charges_e": {"net_on_the_adsorbate's_atoms": -1.78, "at_its_closest_bonds_before_and_after": {"surface Si": [0.28, 0.93], "adsorbate F (which had bonds to 1 Mo)": [-0.54, -0.88], "surface Ni": [-0.53, -0.27]}}, "dipole_of_the_free_adsorbate_debye": 0.0, "work_function_clean_and_covered_eV": [4.81, 5.79], "d_band_centre_of_the_clean_site_from_the_fermi_level_eV": {"Ni": -1.97}, "moments_muB": {"free_adsorbate": 0.0, "clean_slab": 0.0, "slab_with_the_adsorbate": 1.93, "of_which_on_the_adsorbate_by_hirshfeld": 1.91}, "other_relaxed_structures": [{"binding": "2 of its F are each bonded to 1 Si of the surface. Within the slab 4 Ni–Si bonds opened and 4 Ni–Si bonds formed.", "closest_bonds": ["adsorbate F (which had bonds to 1 Mo) to surface Si, 1.69 Å", "adsorbate F (which had bonds to 1 Mo) to surface Si, 1.70 Å"], "spin": "Unlike the main structure, this one was calculated without spin, and wasn't tested for a magnetic state."}], "structure": {"about": "In Å, from the slab's nearest atom, with z along the outward normal.", "cell_ang": [[10.179, 0.0, 0.0], [0.0, 11.095, 0.0], [0.0, 0.0, 28.0]], "adsorbate": ["Mo 1.98 0.90 2.97", "F 0.27 0.51 1.57", "F 3.44 1.17 4.07", "F 3.10 2.08 1.44", "F 2.70 -0.54 1.88", "F 1.06 2.52 2.94", "F 1.09 -0.14 4.22"], "nearest_atoms_of_the_slab": ["Si 0.00 0.00 0.00", "Si 2.58 2.73 -0.03", "Ni 3.35 -1.45 0.07", "Ni 3.52 1.09 -1.53", "Si 5.09 -0.05 -0.19", "Ni -1.69 -1.49 -0.08", "Ni 0.85 -2.22 -0.23", "Ni 1.00 1.65 -1.42", "Ni 3.42 4.95 -0.21", "Ni 0.87 4.20 -0.06", "Si 1.92 -0.56 -1.47", "Si 4.45 3.30 -1.50", "Ni -1.55 1.09 -1.40", "Si 2.65 -3.70 -0.12", "Ni 5.94 4.18 -0.07"]}}, "as_the_other_functionals_relaxed_it": {"rev-vdW-DF2": {"lattice_longer_by_percent": 0.9, "binding": "2 of its F are each bonded to 1 Si of the surface. Within the slab 4 Ni–Si bonds formed.", "bond_from_its_F_to_Si_ang": 1.71, "clean_slab's_largest_move_from_r²SCAN+rVV10's_scaled_one_ang": 0.5}, "vdW-DF2": {"lattice_longer_by_percent": 4.0, "binding": "2 of its F are each bonded to 1 Si of the surface.", "bond_from_its_F_to_Si_ang": 1.72, "clean_slab's_largest_move_from_r²SCAN+rVV10's_scaled_one_ang": 0.5}}, "orbital_levels_from_the_vacuum_eV": {"about": "An empty level within 1.2 eV of the vacuum is left out.", "r²SCAN+rVV10": {"free_adsorbate": {"highest_filled": -11.13, "lowest_empty": -6.26}}}, "notes_on_the_results": {"doubts": ["In rev-vdW-DF2 an atom of the slab far from the adsorbate moved by 0.5 Å, so that value may depend on the size of the cell, and compare two forms of the slab.", "It counts as whole, but has 2 Mo–F bonds stretched by over 18%, and so has gone part of the way to a reaction."]}, "runs_below": "They are those on the slab with its adsorbate, and any that ran out of memory. The references' had like inputs, and are left out with their warnings. The first steps were stopped after six on purpose, which the DFT code can call a failure.", "run_times": ["relaxations with a learned potential, and not DFT (87 atoms): 15 s on one shared H100.", "search for poses with the learned potential PET-MAD-S 1.6.0 and D3 (87 atoms): 846 s on 16 vCPUs (Intel Xeon).", "r²SCAN+rVV10 first steps from several poses in the DFT code, 4 runs (87 atoms): 796 to 3,278 s each on 8 vCPUs (AMD EPYC, Intel Xeon).", "r²SCAN+rVV10 relaxation, 6 runs (87 atoms): 159 to 1,029 s each on 8 vCPUs (AMD EPYC, Intel Xeon).", "r²SCAN+rVV10 single point, 2 runs (87 atoms): 1,773 to 2,583 s each on 16 vCPUs (Intel Xeon).", "r²SCAN+rVV10 single point, 2 runs (87 atoms): 543 to 1,083 s each on 8 vCPUs (AMD EPYC, Intel Xeon).", "rev-vdW-DF2 relaxation, 2 runs (87 atoms): 299 to 730 s each on 8 vCPUs (Intel Xeon).", "rev-vdW-DF2 single point (87 atoms): 660 s on 16 vCPUs (Intel Xeon).", "run in the DFT code that needed more memory: 173 s on 8 vCPUs (AMD EPYC).", "vdW-DF2 relaxation (87 atoms): 515 s on 16 vCPUs (AMD EPYC).", "vdW-DF2 single point (87 atoms): 1,028 s on 16 vCPUs (Intel Xeon).", "rev-vdW-DF2 single point (87 atoms): 91 s on 8 vCPUs (AMD EPYC).", "vdW-DF2 relaxation (87 atoms): 364 s on 8 vCPUs (AMD EPYC).", "vdW-DF2 single point (87 atoms): 140 s on 8 vCPUs (AMD EPYC)."]}